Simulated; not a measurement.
{"formula": "V2CoPt", "space_group": "P4/mmm", "property": "altermagnetism and spin splitting", "method": {"name": "r²SCAN", "program": "dft", "known_error": "Its classing of a given order agreed with a second analysis for all 137 antiferromagnets in our tests, so it is as sure as the calculated order and structure."}, "notes": ["The values leave out spin–orbit coupling.", "The remaining notes are on the crystal's structure and ground state.", "r²SCAN puts the magnetic metals Cr, Fe and Co too low in energy beside many of their compounds, so one that has been made can seem unstable, most of all where that element is among its competing phases.", "r²SCAN can give a metal moments that are too large, or that the real one lacks, and can choose the wrong order."], "caution": "The crystal's structure or ground state is in some doubt; see the notes after the results.", "structure": {"cell": {"a": 2.678, "c": 7.264}, "sites": [["V", "2g", 0, 0, 0.2299], ["Co", "1c", 0.5, 0.5, 0], ["Pt", "1d", 0.5, 0.5, 0.5]], "relaxed_in": "r²SCAN", "starting_structure": "a calculated one from the Alexandria database"}, "values": {"is_altermagnet": false, "largest_spin_moment_within_a_sphere_μB": 1.34}, "ground_state": {"method": "r²SCAN", "program": "dft", "energy_above_hull_meV_per_atom": 78, "magnetic_order": "antiferromagnetic"}, "notes_on_the_results": {"notes": ["In the calculated order, spins are opposed in half of the Co–V pairs at 2.52 Å and in all of the Co–Co pairs at 2.68 Å. The real crystal's pattern can be another.", "It isn't an altermagnet, since a translation takes one spin's atoms to the other's, which makes the two spins' bands the same at every k-point. None of the orders that were searched is one.", "The remaining notes are on the crystal's structure and ground state.", "In its magnetic order, a distortion strains the crystal by up to 0.4%, which is averaged out in the structure that is given."]}}